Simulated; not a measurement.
{"formula": "La3NiPt2", "space_group": "Pnma", "property": "relaxed structure and formation energy", "method": {"name": "r²SCAN", "program": "our DFT code", "known_error": "On alloys and other crystals with few anions or none in our tests, it missed measured formation enthalpies by 0.05 eV per atom and volumes by 1.5% on average. Its competing phases and elements may have used any of our builds. Put on one zero, their energies agreed within 0.13 meV per atom in nine of ten, but about one magnetic run in fifty ended in another state."}, "notes": ["A learned potential took the relaxation's first steps, and DFT finished it. No distortion of lower symmetry was looked for, except any that an order of spins or orbitals brings, so the crystal may be unstable against one.", "The values with spin–orbit coupling rest on a further run, with no atom moved. All the others leave it out. In our tests on six compounds, our DFT code and VASP differed by 0.01 eV per atom on average in the coupling's effect on the formation energy.", "The hull is built from a list of measured and predicted phases of these elements, in the same method. Most of those were relaxed by a learned potential and then loosely by DFT, which in a few left the potential's cell as it was.", "In our tests the cohesive energies of 22 transition metals missed by 0.4 eV per atom on average, and a compound carries its elements' errors in proportion.", "The states at the Fermi level are averaged over about 0.1 eV.", "A label such as La1 counts that element's sites, in the structure's order.", "The formation energy is relative to double hcp La, ferromagnetic fcc Ni and fcc Pt.", "Our list of phases has no other structure of this formula, so none was compared."], "values": {"formation_energy_eV_per_atom": -0.916, "energy_above_hull_meV_per_atom": 22, "cohesive_energy_eV_per_atom": 5.55, "band_gap_eV": 0.0, "states_at_fermi_level_per_eV_per_atom": 0.69, "unenhanced_sommerfeld_coefficient_mJ_per_K2_per_mol_of_atoms": 1.64, "density_g_per_cm3": 9.6, "volume_Å3_per_atom": 24.96, "magnetic_order": "none", "formation_energy_with_spin_orbit_eV_per_atom": -0.898, "band_gap_with_spin_orbit_eV": 0.0, "states_at_fermi_level_with_spin_orbit_per_eV_per_atom": 0.73, "dimensions_of_bonding": 3, "is_polar": false, "nearest_neighbours_Å": {"Ni–Pt": 2.58, "La–Ni": 2.93, "La–Pt": 3.03}, "neighbours": {"La1": "5 Pt (2 at 3.04, 2 at 3.09 and 1 at 3.17 Å), 1 Ni at 3.12 Å and 5 La (1 at 3.91, 2 at 3.93 and 2 at 3.94 Å)", "La2": "2 Ni at 2.93 Å, 4 Pt (2 at 3.03, 1 at 3.06 and 1 at 3.26 Å) and 5 La (1 at 3.58, 2 at 3.86 and 2 at 3.94 Å)", "La3": "3 Ni (2 at 3.03 and 1 at 3.06 Å), 5 Pt (2 at 3.09, 2 at 3.22 and 1 at 3.29 Å) and 6 La at 3.58 to 3.91 Å", "Ni": "3 Pt (2 at 2.58 and 1 at 2.71 Å) and 6 La at 2.93 to 3.12 Å", "Pt1": "1 Ni at 2.71 Å and 7 La at 3.03 to 3.22 Å", "Pt2": "2 Ni at 2.58 Å (106° apart) and 7 La at 3.06 to 3.29 Å"}, "lowest_mixture_of_other_formulas": [{"formula": "La4Pt3", "space_group": "R-3c", "share_of_atoms": 0.656, "formation_energy_eV_per_atom": -1.126, "structure_is_from": "Alexandria"}, {"formula": "La7Ni16", "space_group": "I-42m", "share_of_atoms": 0.24, "formation_energy_eV_per_atom": -0.278, "structure_is_from": "the Materials Project"}, {"formula": "LaPt", "space_group": "Cmcm", "share_of_atoms": 0.104, "formation_energy_eV_per_atom": -1.273, "structure_is_from": "the Materials Project"}], "energy_above_that_mixture_meV_per_atom": 22}, "structure": {"cell": {"a": 11.939, "b": 4.124, "c": 12.171}, "sites": [["La", "4c", 0.0574, 0.25, 0.1251], ["La", "4c", 0.2153, 0.25, 0.8085], ["La", "4c", 0.3773, 0.25, 0.0563], ["Ni", "4c", 0.1232, 0.25, 0.3736], ["Pt", "4c", 0.3181, 0.25, 0.488], ["Pt", "4c", 0.4881, 0.25, 0.8085]], "relaxed_in": "r²SCAN", "before_relaxation": {"source": "a calculated one from the Alexandria database", "space_group": "Pnma", "cell": {"a": 11.963, "b": 4.157, "c": 12.172}, "sites": [["La", "4c", 0.0551, 0.25, 0.1257], ["La", "4c", 0.2171, 0.25, 0.8084], ["La", "4c", 0.3776, 0.25, 0.0562], ["Ni", "4c", 0.1226, 0.25, 0.3738], ["Pt", "4c", 0.319, 0.25, 0.489], ["Pt", "4c", 0.4913, 0.25, 0.807]]}}, "notes_on_the_results": {"notes": ["The relaxed crystal is itself among the listed phases, one from Alexandria.", "No lower state came from starting with parallel or opposed spins. The relaxation ended with a net 0.57 μB in its cell of 24 atoms, which counts as only a trace, so the final run had no spin."]}, "run_times": {"relaxation_and_ground_state": ["The learned potential PET-OMat, first guess at the structure, which DFT may not use (24 atoms): 8 s on 4 vCPUs (AMD EPYC).", "Our DFT code, r²SCAN single point, 2 runs (24 atoms): 26 s (48 k-points, light settings) and 1.8 min (20 k-points, spin-polarised) on 4 vCPUs (Intel Xeon).", "Our DFT code, r²SCAN single point, 10 runs: from 18 s to 2.3 min (both of those: 24 atoms, 48 k-points, spin-polarised, light settings) on 16 vCPUs, summing to 8.7 min.", "Our DFT code, r²SCAN relaxation (24 atoms, 84 k-points, spin-polarised, 6 steps): 3.7 min on 16 vCPUs (Intel Xeon).", "Our DFT code, r²SCAN single point with band energies (24 atoms, 90 k-points, bands at 94 k-points): 42 s on 16 vCPUs (AMD EPYC).", "Our DFT code, r²SCAN single point with density of states (24 atoms, 32 k-points, 256-point k-mesh for the density of states): 18 s on 16 vCPUs (AMD EPYC).", "Our DFT code, r²SCAN+SOC single point with density of states (24 atoms, 32 k-points, 256-point k-mesh for the density of states): 3.1 min on 16 vCPUs (Intel Xeon).", "Together these used 4.5 vCPU-hours."]}}